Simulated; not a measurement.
{"formula": "Fe2CuGa", "space_group": "P4/mmm", "property": "magnetocrystalline anisotropy and orbital moments", "method": {"name": "r²SCAN with spin–orbit coupling, in the projected form, by second variation, summed by tetrahedra, without the spins' canting", "program": "dft", "known_error": "On 20 ferromagnetic metals in our tests, given their measured structures and orders, it had the measured easy direction for 16 and the anisotropy constant within a factor of two for 10, but another order can reverse its sign. r²SCAN has no unique form for spins that can tilt. On 60 random magnets with small cells, in the DFT code but with smearing, older PAW data and coarser k-meshes, the spin–orbit part in its multicollinear form, which we trust less, differed from the projected form's by a median of 21%, and had the other sign for 6."}, "notes": ["The anisotropy field is 2K/M, the magnetic hardness is √(K/μ₀M²), and the bound on the energy product is for a coercivity as large as that field.", "The anisotropy is for 0 K, and includes the dipolar energy. We haven't tested the orbital moments against measurements.", "The remaining notes are on the crystal's structure and ground state.", "r²SCAN puts the magnetic metals Cr, Fe and Co too low in energy beside many of their compounds, so one that has been made can seem unstable, most of all where that element is among its competing phases.", "r²SCAN can give a metal moments that are too large, or that the real one lacks, and can choose the wrong order."], "structure": {"cell": {"a": 3.551, "c": 3.873}, "sites": [["Fe", "2e", 0, 0.5, 0.5], ["Cu", "1a", 0, 0, 0], ["Ga", "1c", 0.5, 0.5, 0]], "relaxed_in": "r²SCAN", "starting_structure": "a calculated one from the Alexandria database"}, "values": {"anisotropy_constant_MJ_per_m3": 0.39, "anisotropy_energy_meV_per_magnetic_atom": 0.059, "easy_axis": "c", "direction_is_clear_of_the_k_point_error": true, "anisotropy_field_T": 0.8, "magnetic_hardness_parameter": 0.57, "bound_on_the_energy_product_kJ_per_m3": 293, "spin_magnetisation_T": 1.21, "orbital_moments_μB": {"spins along c": {"Fe": 0.046, "Cu": 0.002}, "spins along a": {"Fe": 0.054, "Cu": 0.004}}}, "measured": ["Measured on Fe2CuGa (F-43m): saturation moment per atom 0.9 μB (polycrystal, 5 K, SQUID magnetometry at 5 T).", "Measured on Fe2CuGa (F-43m): saturation moment per atom 0.85 μB (polycrystal, 5 K, SQUID magnetometry at 5 T)."], "ground_state": {"method": "r²SCAN", "program": "dft", "energy_above_hull_meV_per_atom": 56, "magnetic_order": "ferromagnetic"}, "notes_on_the_results": {"notes": ["Spin–orbit coupling is added to the collinear state by second variation. In r²SCAN the spin moments within atomic spheres are Fe 2.71, Ga −0.10 μB.", "The easy axis is c. Spins at right angles to it, along a, cost 0.059 meV per magnetic atom more, so K = 0.386 MJ/m³, to within about 0.024 from the k-points and how they are summed.", "In meV per magnetic atom, the energy along a less that along c is made of +0.125 from spin–orbit coupling in second variation with smearing, +0.000 from removing the smearing and −0.066 from the dipolar fields between the atoms (without a sample's shape). Half the change in each element's spin–orbit energy is Fe +0.094, Cu +0.018, Ga +0.010. That splits what two elements cause together equally between them, and would add up to the first part if second order were exact.", "Orbital moments are means over a site's atoms, projected on orthogonalised (Löwdin) atomic orbitals, in second variation, and positive where parallel to the atom's spin.", "The dipolar part is summed over the spin density of the run without spin–orbit coupling. It leaves out each atom's field on itself, taking an atom to be all the points that lie nearest to it. With touching spheres as the atoms, it would be −0.065 meV per magnetic atom, in place of −0.066.", "In its projected form, r²SCAN sees the spin density only along the direction that is being tested, so a tilt of the spins away from that direction has no exchange field. Symmetry lets the spins cant when they lie along some of these directions. The projected form leaves out the energy of that canting, which can exceed the whole anisotropy, and reverse its sign.", "The finest k-mesh has 6,912 points. The directions' energies are summed on it by tetrahedra, which have no smearing but converge more slowly with the k-mesh. The density, the spin and orbital moments and the elements' shares have a Gaussian smearing of 0.1 eV. The PAW data and the cutoff, of 561 eV, are the defaults of the DFT code."]}, "run_times": {"this_property": ["r²SCAN single point (4 atoms, 864 k-points, spin-polarised): 7 s on 4 vCPUs (Intel Xeon).", "NumPy and SciPy, dipolar sum over the spin density: 1 s on 4 vCPUs (Intel Xeon).", "r²SCAN single point with force-theorem magnetic anisotropy, continued from the converged state (4 atoms, 864 k-points, 6,912-point k-mesh for the non-self-consistent bands, spin-polarised): 52 s on 4 vCPUs (Intel Xeon).", "Together these used 4.0 vCPU-minutes."]}}